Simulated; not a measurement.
{"formula": "HoAsO4", "space_group": "I4_1/amd", "property": "point defect", "of": {"defect": "interstitial Ho"}, "method": {"name": "r²SCAN supercell at one k-point, searched from several starting structures in PBEsol, relaxed in VASP, given its energies by single points in our DFT code, corrected for its size, and set against HSE06's band edges, with the 4f electrons of Ho held in the core, as many as Ho³⁺ has", "program": "VASP 6.6.1 for the supercells' structures, with our DFT code for their energies, our DFT code for the band edges and the permittivity, and pydefect 0.10.1 for the correction", "known_error": "This sort of defect wasn't checked systematically, but donors' levels deeper than 0.1 eV were 0.4 eV from measured ones on average, and anion vacancies' 0.6 eV; any level at which the 4f shell of Ho gains or loses an electron is missing, and so is any charge that needs one; formation energies were 0.5 eV off for Schottky and Frenkel pairs, nearly all in halides, and a like calculation of neutral oxygen vacancies was 0.8 eV off. All those tests but the oxygen vacancies' had VASP's energies for the supercells, and not our DFT code's. The cells weren't relaxed again in our DFT code, which would usually change the energies only slightly. A capture's relaxation and emission peak are more sensitive to that."}, "notes": ["Charges from +3 to −1 were calculated, in a supercell of 72 atoms whose images lie 9.9 Å apart. There, at one mean-value k-point, away from Γ, VASP relaxed 15 defect structures with PBEsol, and then, with r²SCAN, the best at each charge that the defect held. A relaxation stops, often at its first step in the second functional, once it is predicted to gain under 4 meV more in the first or 8 meV in the second, and that gain is counted. One that runs out of steps may have up to 50 meV left. The size correction (after Kumagai and Oba) uses a static permittivity of 8.8 to 10.1 by axis.", "Aligned by the mean electrostatic potential, HSE06's valence-band top lies 0.82 eV below r²SCAN's, and its conduction-band bottom 0.44 eV above r²SCAN's, whose gap is 4.81 eV with the supercell's settings. The 4f electrons of Ho are held in the core, so any band edge, level or trapping that they would bring is left out. Unless it is said below, a deep level stays put while those edges move, so its depth changes by that edge's shift.", "The remaining notes are on the crystal's structure and ground state.", "Ho is calculated as trivalent, with its 4f electrons held in the core, so their moment and levels are left out. Its PAW file is pslibrary's, regenerated with an added f projector that was set by agreement with VASP.", "The gap in r²SCAN is usually too narrow, but the 4f levels that are left out, above all Pr's and Tb's, can really lie inside a wide gap, and make the real one narrower still."], "caution": "Some of these results are doubtful; see the notes after them.", "values": {"host_band_gap_eV": 6.07, "stable_charges": [3, 1, -1], "transition_levels": [{"charges": "+3/+1", "above_valence_band_eV": 2.98, "below_conduction_band_eV": 3.09}, {"charges": "+1/-1", "above_valence_band_eV": 4.43, "below_conduction_band_eV": 1.64}], "formation_energy_with_fermi_level_at_valence_band_top_eV": {"+3": -4.45, "+2": -0.74, "+1": 1.51, "0": 6.07, "-1": 10.39}, "formation_energy_with_fermi_level_in_mid_gap_eV": 4.55, "growth_for_these_energies": {"favours_the_defect": "most", "chemical_potentials_from_elements_at_0_K_eV": {"Ho": -6.24}, "in_equilibrium_with": ["elemental As", "solid Ho₂O₃ from the Materials Project"]}, "opposite_growth": {"chemical_potentials_from_elements_at_0_K_eV": {"Ho": -9.99}, "in_equilibrium_with": ["O₂ gas at 1000 K and 1 bar", "solid AsO₂ from the Materials Project"], "adds_to_formation_energy_eV": 3.75}, "capture_of_a_carrier": {"charge_before": -1, "captures": "hole", "zero_phonon_line_eV": 4.31, "relaxation_energy_eV": 1.75, "mean_phonon_energy_meV": 31, "huang_rhys_factor": null, "classical_barrier_to_nonradiative_capture_eV": 0.94, "emission_peak_if_radiative_eV": 2.56, "emission_width_at_300_K_eV": 0.75}}, "structure": {"origin_choice": 2, "cell": {"a": 7.027, "c": 6.264}, "sites": [["Ho", "4a", 0, 0.75, 0.125], ["As", "4b", 0, 0.25, 0.375], ["O", "16h", 0, 0.068, 0.1995]], "relaxed_in": "r²SCAN", "starting_structure": "a calculated one from the Materials Project"}, "ground_state": {"method": "r²SCAN", "program": "our DFT code", "energy_above_hull_meV_per_atom": 0, "magnetic_order_without_4f_moments": "none"}, "notes_on_the_results": {"notes": ["The formation energies and levels are from single points in our DFT code with r²SCAN, at the same k-point, on the structures that VASP relaxed: the perfect cell's and the defect's at charges of +3, +2, +1, 0 and −1. The elements' energies are our DFT code's too, as the chemical potentials are. The structures, the spins, the orbitals that decide which states count and the relaxation that follows a capture are VASP's. So are r²SCAN's own gap and band edges above, and the energy by which the perfect crystal traps a carrier, which therefore compares only roughly with the energies here. Our DFT code holds the 4f electrons of Ho in the core too, with an f projector that was set by agreement with VASP.", "The level (+3/+1) takes more than one electron at once (negative U), and there the charge +2 lies 0.73 eV higher. The level (+1/−1) takes more than one electron at once (negative U), and there the charge 0 lies 0.12 eV higher.", "At a charge of +3, it has 6 O at 2.15 to 2.42 Å. At a charge of +1, it has 5 O at 1.99 to 2.37 Å, and one As atom has moved 1.3 Å away from it. At a charge of −1, it has 5 O at 2.08 to 2.27 Å, and 3 O atoms have moved 0.8 to 1.0 Å off their sites.", "From its element at 0 K, whatever else that would form, it costs 6.24 eV less.", "At a charge of −1 the defect can capture a hole from the valence-band top, which frees 4.31 eV. The atoms then move, by 17.8 amu^½ Å in mass-weighted distance, and give 1.75 eV to phonons, so the emission peaks at 2.56 eV. Of that relaxation, 0.32 eV is the correction for the cell's size, mostly for the ions' polarisation beyond it. The motion and its forces are only those within the cell. By the forces that set off that motion, the phonons' mean energy is 31 meV, and so the Huang–Rhys factor is 57. That makes the band 0.55 eV wide at half its height in the cold, and 0.75 eV at 300 K. The two states' parabolas cross 0.94 eV up, which is the classical barrier to capture without light. Any error in HSE06's gap passes into these energies. This capture is at the level (0/−1), 4.31 eV above the valence-band top and 1.76 eV below the conduction-band bottom. That isn't among the levels above, since the state at a charge of 0 misses being stable by 0.12 eV where it comes nearest. In that state, with one unpaired electron and 79% of the atoms' spin on one As and two O, it has 6 O at 2.02 to 2.42 Å, and one As atom has moved 1.3 Å away from it. Stiff modes rule the phonons' mean energy, and far softer ones the atoms' motion, so that Huang–Rhys factor can't be trusted. This isn't the light of a transition within Ho's own d or f shells, which wasn't calculated. The hole is taken from its band's edge, though by this method it first traps itself in this crystal, by 0.62 eV, which would lower the zero-phonon line by as much. In our tests in GaN, this method's emission peaks were 0.15 to 0.9 eV too low.", "O₂ is taken as no richer than at 1000 K and 1 bar, and all else is at 0 K. With the Fermi level less than 1.48 eV above the valence-band top its energy is below zero, so it would form until it had pushed the Fermi level back.", "The size correction reaches 2.4 eV, so the energy at a charge of +3 is less sure. Each charge's spin was chosen at a k-point that splits degenerate levels, and in PBEsol unless another came close there, so a higher one may be the true one. Only its likeliest places were calculated, so a lower one may have been missed. Only the nearest neighbours are listed, so longer bonds may be left out. HSE06 often makes so wide a gap too narrow, by a few tenths of an eV or, in the widest, by over 2 eV, so levels may lie further from one edge or both than is given, and one just inside the true gap may be missed. The edges' error also passes into the formation energies of charged states, and of those with a shallow or localised carrier.", "The remaining notes are on the crystal's structure and ground state.", "Only estimates put some other structures of this formula higher, so one may still be lower. They rest partly on a stored DFT result in our DFT code's r²SCAN+rVV10, shifted by a fit to the scale of our DFT code's r²SCAN, and partly on a structure that a learned potential relaxed, and DFT didn't."]}, "run_times": {"this_property": ["Our DFT code, r²SCAN single point (12 atoms, 4×4×4 k-mesh): 6 s on 4 vCPUs (AMD EPYC).", "Our DFT code, HSE06 single point with band energies (12 atoms, 32 k-points, bands at 2 k-points): 26 s on 16 vCPUs (AMD EPYC).", "Our DFT code, r²SCAN single point with band energies (12 atoms, 5×5×5 k-mesh, bands at 4 k-points): 6 s on 4 vCPUs (AMD EPYC).", "Our DFT code, r²SCAN DFPT Γ-point phonons, permittivity and Born charges with their ground state (12 atoms, 4×4×4 k-mesh, 4×4×4 k-mesh for the field's response in a reduced basis, 8×8×8 k-mesh for the sum of the electric susceptibility): 3.0 min on 16 vCPUs (AMD EPYC).", "pydefect, finite-size charge corrections, 17 runs: 2 to 3 s each on 4 vCPUs (AMD EPYC), summing to 41 s.", "Our DFT code, r²SCAN single point, 6 runs (1 k-point): from 15 s (72 atoms) to 31 s (73 atoms, spin-polarised) on 16 vCPUs (Intel Xeon), summing to 2.0 min.", "Its runs, timed or not, include those on the perfect crystal, and any on an element, but not those behind its hull of competing phases."]}}